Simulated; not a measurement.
{"formula": "YZrO3", "space_group": "C2", "property": "electric field gradients and quadrupole couplings", "method": {"name": "r²SCAN", "program": "dft", "known_error": "In our tests on 74 crystals, 83 quadrupole couplings of various elements lay typically 10% from the measured ones, and within 25% four times in five, though small ones can be far off."}, "notes": ["The gradients are for atoms at rest. Vzz is the tensor's principal value of largest size. A coupling is the size of eQVzz/h, for the isotope's tabulated quadrupole moment Q (Stone, IAEA, INDC(NDS)-0833, 2021). A site's number counts its element's sites in the structure's order."], "caution": "Some of these results are doubtful; see the notes after them.", "structure": {"cell": {"a": 14.656, "b": 10.292, "c": 10.336, "beta": 134.8}, "sites": [["Y", "2a", 0, 0, 0], ["Y", "2a", 0, 0.4982, 0], ["Y", "4c", 0.0213, 0.2134, 0.7583], ["Y", "4c", 0.0207, 0.7142, 0.2826], ["Y", "4c", 0.2316, 0.9823, 0.461], ["Zr", "2b", 0, 0.4646, 0.5], ["Zr", "2b", 0, 0.968, 0.5], ["Zr", "4c", 0.2286, 0.4822, 0.9979], ["Zr", "4c", 0.2363, 0.7163, 0.7608], ["Zr", "4c", 0.2386, 0.215, 0.7173], ["O", "4c", 0.1135, 0.8464, 0.2172], ["O", "4c", 0.1161, 0.3515, 0.0067], ["O", "4c", 0.1187, 0.338, 0.4819], ["O", "4c", 0.1232, 0.1407, 0.2397], ["O", "4c", 0.1254, 0.5916, 0.5353], ["O", "4c", 0.1281, 0.6257, 0.9997], ["O", "4c", 0.1304, 0.086, 0.7255], ["O", "4c", 0.1304, 0.8399, 0.786], ["O", "4c", 0.1444, 0.5833, 0.2758], ["O", "4c", 0.1478, 0.8501, 0.5417], ["O", "4c", 0.1502, 0.0765, 0.0107], ["O", "4c", 0.1603, 0.3518, 0.7804]], "relaxed_in": "r²SCAN", "starting_structure": "a calculated one from the Alexandria database"}, "values": {"sites": {"Y1": {"Vzz_1e21_V_per_m2": 8.09, "asymmetry": 0.42}, "Y2": {"Vzz_1e21_V_per_m2": -6.82, "asymmetry": 0.51}, "Y3": {"Vzz_1e21_V_per_m2": 4.63, "asymmetry": 0.47}, "Y4": {"Vzz_1e21_V_per_m2": 4.75, "asymmetry": 0.77}, "Y5": {"Vzz_1e21_V_per_m2": -7.63, "asymmetry": 0.48}, "Zr1": {"Vzz_1e21_V_per_m2": -9.94, "asymmetry": 0.89, "isotope": "91Zr", "quadrupole_coupling_size_MHz": 42.3, "highest_NQR_line_MHz": 11.4}, "Zr2": {"Vzz_1e21_V_per_m2": -7.24, "asymmetry": 0.04, "isotope": "91Zr", "quadrupole_coupling_size_MHz": 30.8, "highest_NQR_line_MHz": 9.24}, "Zr3": {"Vzz_1e21_V_per_m2": 6.46, "asymmetry": 0.35, "isotope": "91Zr", "quadrupole_coupling_size_MHz": 27.5, "highest_NQR_line_MHz": 8.06}, "Zr4": {"Vzz_1e21_V_per_m2": 7.98, "asymmetry": 0.49, "isotope": "91Zr", "quadrupole_coupling_size_MHz": 34.0, "highest_NQR_line_MHz": 9.76}, "Zr5": {"Vzz_1e21_V_per_m2": 7.89, "asymmetry": 0.29, "isotope": "91Zr", "quadrupole_coupling_size_MHz": 33.6, "highest_NQR_line_MHz": 9.91}, "O1": {"Vzz_1e21_V_per_m2": 2.14, "asymmetry": 0.5, "Vzz_axis": "at 29° to its shortest bond (to Zr)", "isotope": "17O", "quadrupole_coupling_size_MHz": 1.33, "highest_NQR_line_MHz": 0.381}, "O2": {"Vzz_1e21_V_per_m2": 2.07, "asymmetry": 0.47, "Vzz_axis": "at 76° to its shortest bond (to Zr)", "isotope": "17O", "quadrupole_coupling_size_MHz": 1.28, "highest_NQR_line_MHz": 0.37}, "O3": {"Vzz_1e21_V_per_m2": -2.88, "asymmetry": 0.44, "Vzz_axis": "towards a neighbouring Y", "isotope": "17O", "quadrupole_coupling_size_MHz": 1.78, "highest_NQR_line_MHz": 0.516}, "O4": {"Vzz_1e21_V_per_m2": 1.99, "asymmetry": 0.07, "Vzz_axis": "at 39° to its shortest bond (to Zr)", "isotope": "17O", "quadrupole_coupling_size_MHz": 1.23, "highest_NQR_line_MHz": 0.369}, "O5": {"Vzz_1e21_V_per_m2": -0.97, "asymmetry": 0.11, "Vzz_axis": "at 33° to its shortest bond (to Zr)", "isotope": "17O", "quadrupole_coupling_size_MHz": 0.6, "highest_NQR_line_MHz": 0.18}, "O6": {"Vzz_1e21_V_per_m2": 2.45, "asymmetry": 0.46, "Vzz_axis": "at 32° to its shortest bond (to Zr)", "isotope": "17O", "quadrupole_coupling_size_MHz": 1.51, "highest_NQR_line_MHz": 0.438}, "O7": {"Vzz_1e21_V_per_m2": 1.43, "asymmetry": 0.72, "Vzz_axis": "towards a neighbouring Zr", "isotope": "17O", "quadrupole_coupling_size_MHz": 0.883, "highest_NQR_line_MHz": 0.245}, "O8": {"Vzz_1e21_V_per_m2": -2.51, "asymmetry": 0.73, "Vzz_axis": "at 74° to its shortest bond (to Zr)", "isotope": "17O", "quadrupole_coupling_size_MHz": 1.55, "highest_NQR_line_MHz": 0.43}, "O9": {"Vzz_1e21_V_per_m2": 1.83, "asymmetry": 0.69, "Vzz_axis": "at 28° to its shortest bond (to Zr)", "isotope": "17O", "quadrupole_coupling_size_MHz": 1.13, "highest_NQR_line_MHz": 0.316}, "O10": {"Vzz_1e21_V_per_m2": 1.87, "asymmetry": 0.23, "Vzz_axis": "at 74° to its shortest bond (to Zr)", "isotope": "17O", "quadrupole_coupling_size_MHz": 1.16, "highest_NQR_line_MHz": 0.344}, "O11": {"Vzz_1e21_V_per_m2": 1.85, "asymmetry": 0.05, "Vzz_axis": "at 87° to its shortest bond (to Zr)", "isotope": "17O", "quadrupole_coupling_size_MHz": 1.15, "highest_NQR_line_MHz": 0.344}, "O12": {"Vzz_1e21_V_per_m2": -1.5, "asymmetry": 0.87, "Vzz_axis": "at 85° to its shortest bond (to Zr)", "isotope": "17O", "quadrupole_coupling_size_MHz": 0.931, "highest_NQR_line_MHz": 0.252}}}, "ground_state": {"method": "r²SCAN", "program": "dft", "energy_above_hull_meV_per_atom": 87, "magnetic_order": "none"}, "notes_on_the_results": {"notes": ["By Löwdin's projections, O3's p orbital along the axis of Vzz holds 1.70 electrons, and the two across it 1.66 each on average; O6's p orbital along the axis of Vzz holds 1.64 electrons, and the two across it 1.68 each on average; O8's p orbital along the axis of Vzz holds 1.70 electrons, and the two across it 1.66 each on average. These counts move charge from anions to cations, so they compare only between sites with like neighbours, and to about 0.03 electron. In our tests an imbalance of under 0.2 electron followed the gradient poorly.", "Where the asymmetry is near 1, Vzz's sign and axis say little.", "The remaining notes are on the crystal's structure and ground state.", "Learned potentials relaxed some other structures of this formula and put them higher, and DFT didn't calculate them, so one may still be lower.", "At its size, the gap in r²SCAN is typically 20 to 40% too narrow, by our tests, and can be under half the real one."]}, "run_times": {"this_property": ["r²SCAN single point with electric field gradients (40 atoms, 72 k-points): 26 s on 16 vCPUs (AMD EPYC).", "r²SCAN single point (40 atoms, 72 k-points): 41 s on 16 vCPUs (AMD EPYC).", "Together these used 18 vCPU-minutes."]}}